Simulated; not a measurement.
{"formula": "AuGe2S2", "space_group": "C2/m", "property": "band gap", "method": {"name": "HSE06, without phonons or spin–orbit coupling, but for the values that name the coupling", "program": "dft", "known_error": "In our tests HSE06 closed several narrow gaps, of up to 0.3 eV, and an optical one of 0.75 eV. A zero can also be false where the real crystal has a lower symmetry."}, "notes": ["The calculation keeps the crystal's symmetry, so it could miss a gap that needs orbitals or charges to order, or atoms to pair."], "values": {"band_gap_eV": 0.0, "band_gap_with_spin_orbit_eV": 0.0}, "structure": {"cell": {"a": 21.173, "b": 3.397, "c": 5.98, "beta": 102.07}, "sites": [["Au", "4i", 0.2251, 0, 0.3044], ["Ge", "4i", 0.1172, 0, 0.4096], ["Ge", "4i", 0.3133, 0, 0.0701], ["S", "4i", 0.1097, 0, 0.7981], ["S", "4i", 0.4491, 0, 0.7237]], "relaxed_in": "r²SCAN+rVV10", "starting_structure": "a calculated one from the Alexandria database"}, "ground_state": {"method": "r²SCAN+rVV10", "program": "dft", "energy_above_hull_meV_per_atom": 54, "band_gap_eV": 0.0, "band_gap_with_spin_orbit_eV": 0.0, "magnetic_order": "none"}, "notes_on_the_results": {"notes": ["When HSE06 is made self-consistent with spin–orbit coupling, there is still no gap."]}, "run_times": {"this_property": ["HSE06 single point with band energies (10 atoms, 100 k-points, bands at 8 k-points): 3.6 min on 16 vCPUs (AMD EPYC).", "r²SCAN+SOC single point with band energies (10 atoms, 144 k-points, with a search for the band edges over many further k-points): 58 s on 16 vCPUs (AMD EPYC).", "HSE06+SOC single point with band energies (10 atoms, 100 k-points, bands at 5 k-points): 13 min on 32 vCPUs (AMD EPYC).", "r²SCAN single point (10 atoms, 48 k-points): 8 s on 4 vCPUs (AMD EPYC).", "r²SCAN single point (10 atoms, 480 k-points): 14 s on 16 vCPUs (AMD EPYC).", "r²SCAN single point with band energies (10 atoms, 225 k-points, bands at 314 k-points): 19 s on 16 vCPUs (AMD EPYC).", "Together these used 8.5 vCPU-hours."]}}